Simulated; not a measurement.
{"formula": "SrAlF6", "space_group": "R-3m", "property": "electric field gradients and quadrupole couplings", "method": {"name": "r²SCAN", "program": "dft", "known_error": "In our tests on 74 crystals, none a known magnet or with a U, 83 quadrupole couplings lay typically 10% from the measured ones, but small ones can be far off, and in four salts with nearly degenerate d orbitals Fe's Mössbauer splittings were mostly 1.6 to 3 times too large."}, "notes": ["The gradients are for atoms at rest. Vzz is the tensor's principal value of largest size. A coupling is the size of eQVzz/h, for the isotope's tabulated quadrupole moment Q (Stone, IAEA, INDC(NDS)-0833, 2021).", "The gradients are those of the magnetic state, whose order, uneven filling of the orbitals or slight distortion can give a site a gradient or an asymmetry that the structure's symmetry forbids. Where it makes a site's atoms differ, the largest is given. An NQR line leaves out the hyperfine field of that order, which would split it.", "The remaining notes are on the crystal's structure and ground state.", "r²SCAN can give a metal moments that are too large, or that the real one lacks, and can choose the wrong order."], "caution": "Some of these results are doubtful; see the notes after them.", "structure": {"cell": {"a": 6.955, "c": 6.902}, "sites": [["Sr", "3a", 0, 0, 0], ["Al", "3b", 0, 0, 0.5], ["F", "18h", 0.1184, 0.8816, 0.6577]], "relaxed_in": "r²SCAN", "starting_structure": "a calculated one from the Alexandria database"}, "values": {"sites": {"Sr": {"Vzz_1e21_V_per_m2": 4.97, "asymmetry": 0.0, "isotope": "87Sr", "quadrupole_coupling_size_MHz": 36.7, "highest_NQR_line_MHz": 6.11}, "Al": {"Vzz_1e21_V_per_m2": -0.43, "asymmetry": 0.0, "Vzz_axis": "along c", "isotope": "27Al", "quadrupole_coupling_size_MHz": 1.53, "highest_NQR_line_MHz": 0.459}, "F": {"Vzz_1e21_V_per_m2": -5.73, "asymmetry": 0.36}}}, "ground_state": {"method": "r²SCAN", "program": "dft", "energy_above_hull_meV_per_atom": 94, "magnetic_order": "ferromagnetic", "kind_of_order_is_decided_in_this_method": false}, "notes_on_the_results": {"notes": ["By Löwdin's projections, Al's p orbital along the axis of Vzz holds 0.39 electrons, and the two across it 0.36 each on average. These counts move charge from anions to cations, so they compare only between sites with like neighbours, and to about 0.03 electron. In our tests an imbalance of under 0.2 electron followed the gradient poorly.", "At Sr and F, a coarser mesh of k-points may change the gradient by up to a quarter, or by 0.04 × 10²¹ V/m² where it is small.", "The remaining notes are on the crystal's structure and ground state.", "The magnetic order is undecided, since the lowest states are too close to rank with confidence.", "The crystal's carriers and moments are those of holes in its anions' p bands. A functional without exact exchange spreads such holes too far, and so can a hybrid on the same symmetric structure. A real crystal would probably trap them, on single anions or in bonds between two, and not be a magnetic metal."]}, "run_times": {"this_property": ["r²SCAN single point with electric field gradients, 2 runs (8 atoms, spin-polarised): 22 s (2,187 k-points) and 32 s (4,320 k-points) on 16 vCPUs (AMD EPYC).", "r²SCAN single point (8 atoms, 1,024 k-points, spin-polarised): 19 s on 16 vCPUs (AMD EPYC).", "Together these used 19 vCPU-minutes."]}}